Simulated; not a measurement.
{"material": "amorphous Si₀.₈Hf₀.₂O₂ on SiGe", "family": "amorphous insulators on silicon, germanium and other cubic channels", "design": {"channel": "SiGe", "host": "Si", "guest": "Hf", "share": 0.2, "nitrogen": 0}, "what": "one cell of amorphous Si₀.₈Hf₀.₂O₂", "formula": "Hf7O70Si28", "method": "Quenched from the melt with the learned potential PET-MAD, which also gave the vibrations, and relaxed with its cell in r²SCAN (our DFT code). The gap with vibrations is from one snapshot, so its difference from the gap at rest is noisy. A gap is at Γ. It passes over one filled level for every 20 anions, and up to as many empty ones that are spread over fewer than ten atoms. The optical permittivity is from r²SCAN in VASP.", "check_against_measurements": {"summary": "This method failed its check, against internal photoemission from one group on 12 channels and photoemission from seven groups on silicon. Between channels, a change in the insulator's conduction edge over the channel's valence edge was 0.68 eV off (root mean square), where 0.5 was allowed and predicting no change gives 0.70. A change of insulator was 0.69 eV off for electrons, against 0.64, and 0.87 for holes, against 0.92. Without silica, both were about twice as far off as predicting no change. Against internal photoemission, the conduction edges of insulators other than silica lay 0.5 eV too low on silicon, on average, and 0.5 eV too high on germanium. Barriers for holes were 0.7 eV too high on average, and Al₂O₃'s and HfO₂'s on silicon 0.9 to 2.3 eV too high. Nine of the alloy channels weren't compared, SiGe among them. The channel's gap, which the barrier for electrons subtracts, is unchecked, as are the density, the permittivity and the bonds.", "properties": {}}, "caveats": ["By our own rule, a cell is partly crystallised if its cations' strongest Bragg peak is over half a perfect crystal's. Glassy ones have 0.15 to 0.4 of it, and some lie between.", "The hybrid's gaps of these glasses can miss those of real films by about 2 eV either way. Silica's is 9.9 eV against a measured 8.9 (Afanas'ev and Stesmans, 2000)."], "quench_ps": 13.8, "partly_crystallised": false, "density_g_cm3": 3.326, "optical_permittivity_zz": 2.377, "gap_ev": {"r2scan": 5.745, "hse06": 6.846, "dielectric_dependent_pbe0": 9.33, "dielectric_dependent_pbe0_with_vibrations": 8.99}, "cations": {"Hf": {"anions_around": 5.0, "median_bond_angstrom": 1.976}, "Si": {"anions_around": 4.0, "median_bond_angstrom": 1.619}}, "largest_force_left_ev_angstrom": 0.03, "structure_from_learned_potential": {"lattice_angstrom": [[11.67, 0.0, 0.0], [0.0, 11.67, 0.0], [0.0, 0.0, 11.67]], "sites_fractional": [["Hf", 0.8837, 0.8124, 0.1305], ["O", 0.3497, 0.9106, 0.4691], ["O", 0.3861, 0.2507, 0.8525], ["Si", 0.5841, 0.1317, 0.3166], ["O", 0.4771, 0.0333, 0.0309], ["O", 0.2424, 0.253, 0.6697], ["O", 0.0383, 0.4794, 0.2581], ["O", 0.7079, 0.3226, 0.126], ["O", 0.2099, 0.888, 0.0606], ["O", 0.0665, 0.0592, 0.0206], ["O", 0.5997, 0.5168, 0.1562], ["O", 0.4947, 0.1748, 0.2159], ["O", 0.7668, 0.4871, 0.9915], ["O", 0.558, 0.9978, 0.3222], ["Si", 0.2477, 0.8926, 0.1931], ["Hf", 0.4483, 0.8746, 0.3397], ["Si", 0.493, 0.5879, 0.1003], ["O", 0.4631, 0.2879, 0.6396], ["Hf", 0.6464, 0.4047, 0.651], ["Si", 0.9944, 0.0359, 0.4459], ["O", 0.2813, 0.9441, 0.6823], ["Si", 0.9487, 0.0399, 0.6866], ["Si", 0.3917, 0.9447, 0.5968], ["O", 0.3502, 0.5467, 0.5812], ["O", 0.6339, 0.0814, 0.8491], ["O", 0.8559, 0.1005, 0.7709], ["O", 0.168, 0.2668, 0.9383], ["Si", 0.3125, 0.5648, 0.293], ["O", 0.1218, 0.7159, 0.5414], ["O", 0.1305, 0.9021, 0.8534], ["O", 0.498, 0.8591, 0.6281], ["O", 0.9739, 0.8974, 0.4473], ["Si", 0.5846, 0.7756, 0.5543], ["Si", 0.6359, 0.76, 0.9969], ["O", 0.3474, 0.8022, 0.2257], ["Si", 0.6037, 0.028, 0.9749], ["O", 0.561, 0.1963, 0.4398], ["O", 0.3235, 0.1823, 0.0623], ["O", 0.3753, 0.578, 0.1687], ["Si", 0.9174, 0.522, 0.6958], ["Hf", 0.0747, 0.7449, 0.3748], ["O", 0.8281, 0.9521, 0.2046], ["Hf", 0.1847, 0.2196, 0.513], ["Si", 0.1915, 0.9979, 0.7741], ["Si", 0.9502, 0.5552, 0.1867], ["Si", 0.8368, 0.0846, 0.2431], ["O", 0.1093, 0.3345, 0.4202], ["Si", 0.7592, 0.2149, 0.0572], ["O", 0.9472, 0.3469, 0.0073], ["O", 0.2053, 0.6459, 0.3246], ["Si", 0.3534, 0.3076, 0.7305], ["Si", 0.0996, 0.9289, 0.9864], ["Si", 0.3196, 0.565, 0.7154], ["Si", 0.4542, 0.1951, 0.5295], ["O", 0.9399, 0.0962, 0.333], ["O", 0.5543, 0.4425, 0.5118], ["O", 0.721, 0.1437, 0.2923], ["O", 0.9298, 0.905, 0.6839], ["O", 0.6971, 0.2526, 0.7079], ["O", 0.1364, 0.8778, 0.2742], ["O", 0.7589, 0.7342, 0.0554], ["O", 0.5796, 0.4859, 0.7776], ["O", 0.0372, 0.494, 0.6259], ["O", 0.968, 0.6912, 0.2232], ["O", 0.4218, 0.5795, 0.3805], ["O", 0.0848, 0.069, 0.715], ["O", 0.3263, 0.4375, 0.7667], ["O", 0.1189, 0.2784, 0.2007], ["Si", 0.7385, 0.1665, 0.8067], ["O", 0.7175, 0.7956, 0.5846], ["O", 0.6372, 0.895, 0.9702], ["O", 0.7988, 0.4838, 0.6408], ["O", 0.8202, 0.5087, 0.2078], ["O", 0.1265, 0.0728, 0.4579], ["O", 0.3402, 0.2202, 0.4557], ["O", 0.9883, 0.8508, 0.0129], ["O", 0.9254, 0.6861, 0.4412], ["O", 0.6802, 0.1008, 0.0655], ["O", 0.6146, 0.6891, 0.8789], ["O", 0.7733, 0.2387, 0.9221], ["O", 0.5366, 0.7213, 0.0874], ["O", 0.9525, 0.6647, 0.687], ["O", 0.5639, 0.7856, 0.4179], ["Si", 0.2848, 0.1943, 0.9291], ["Si", 0.0895, 0.6264, 0.6381], ["O", 0.4447, 0.0733, 0.5947], ["O", 0.3307, 0.0122, 0.2122], ["O", 0.4762, 0.5372, 0.9722], ["O", 0.8737, 0.1678, 0.1303], ["Si", 0.9035, 0.4699, 0.9637], ["O", 0.9703, 0.5611, 0.0477], ["Si", 0.4694, 0.5519, 0.5075], ["Si", 0.1323, 0.3817, 0.292], ["Si", 0.5221, 0.588, 0.8514], ["Hf", 0.8841, 0.7882, 0.5669], ["O", 0.263, 0.0736, 0.8647], ["O", 0.2605, 0.4352, 0.2907], ["O", 0.5481, 0.644, 0.5778], ["O", 0.9295, 0.0922, 0.5576], ["Hf", 0.0547, 0.2257, 0.0564], ["O", 0.9253, 0.4899, 0.8295], ["O", 0.4124, 0.6416, 0.7838], ["Si", 0.4085, 0.1007, 0.1336], ["Si", 0.7207, 0.4613, 0.1215], ["O", 0.1932, 0.6203, 0.7294]]}, "structure_after_r2scan": {"lattice_angstrom": [[11.238, 0.08, 0.072], [0.08, 11.953, -0.433], [0.072, -0.433, 11.744]], "sites_fractional": [["Hf", 0.9165, 0.8204, 0.135], ["O", 0.3542, 0.9154, 0.4481], ["O", 0.3846, 0.2635, 0.8477], ["Si", 0.5768, 0.1271, 0.3161], ["O", 0.4689, 0.0142, 0.0427], ["O", 0.2282, 0.2698, 0.6706], ["O", 0.0443, 0.483, 0.2594], ["O", 0.7064, 0.3273, 0.1375], ["O", 0.2128, 0.8867, 0.0407], ["O", 0.0674, 0.0565, 0.0084], ["O", 0.5987, 0.5223, 0.1592], ["O", 0.4789, 0.168, 0.2249], ["O", 0.7669, 0.479, 0.9945], ["O", 0.5577, 0.9941, 0.312], ["Si", 0.231, 0.9012, 0.1767], ["Hf", 0.4581, 0.8649, 0.3211], ["Si", 0.4963, 0.5993, 0.1081], ["O", 0.4575, 0.2937, 0.6399], ["Hf", 0.6469, 0.387, 0.6614], ["Si", 0.9911, 0.0343, 0.4513], ["O", 0.2729, 0.9443, 0.6595], ["Si", 0.9423, 0.0378, 0.69], ["Si", 0.3896, 0.9503, 0.579], ["O", 0.3567, 0.5447, 0.5882], ["O", 0.6216, 0.0673, 0.8612], ["O", 0.8449, 0.0931, 0.7793], ["O", 0.1654, 0.2603, 0.9332], ["Si", 0.3209, 0.561, 0.3027], ["O", 0.0984, 0.7197, 0.5511], ["O", 0.1375, 0.9048, 0.8353], ["O", 0.4978, 0.8671, 0.6104], ["O", 0.9845, 0.8974, 0.449], ["Si", 0.5867, 0.7756, 0.5405], ["Si", 0.6531, 0.762, 0.0148], ["O", 0.3323, 0.8171, 0.2149], ["Si", 0.6007, 0.018, 0.986], ["O", 0.5587, 0.1903, 0.4438], ["O", 0.3331, 0.185, 0.051], ["O", 0.3771, 0.5926, 0.1813], ["Si", 0.9223, 0.5118, 0.6998], ["Hf", 0.0743, 0.7487, 0.3704], ["O", 0.8353, 0.9579, 0.1959], ["Hf", 0.172, 0.2338, 0.5129], ["Si", 0.1927, 0.0017, 0.7631], ["Si", 0.9582, 0.5544, 0.1849], ["Si", 0.8393, 0.087, 0.2432], ["O", 0.1066, 0.3407, 0.4129], ["Si", 0.7511, 0.2134, 0.0683], ["O", 0.9442, 0.3359, 0.9979], ["O", 0.2183, 0.6504, 0.3453], ["Si", 0.344, 0.3203, 0.7336], ["Si", 0.101, 0.9275, 0.9681], ["Si", 0.3237, 0.572, 0.7218], ["Si", 0.4468, 0.1953, 0.5316], ["O", 0.9375, 0.0932, 0.3417], ["O", 0.5675, 0.4398, 0.525], ["O", 0.7172, 0.146, 0.2925], ["O", 0.934, 0.9048, 0.6831], ["O", 0.679, 0.2382, 0.7242], ["O", 0.1038, 0.873, 0.2399], ["O", 0.7796, 0.7391, 0.0725], ["O", 0.5871, 0.4877, 0.7835], ["O", 0.0497, 0.4937, 0.6274], ["O", 0.9854, 0.6872, 0.2168], ["O", 0.4352, 0.5606, 0.3862], ["O", 0.0793, 0.0748, 0.721], ["O", 0.322, 0.4505, 0.7731], ["O", 0.1212, 0.2795, 0.1931], ["Si", 0.7215, 0.1564, 0.8187], ["O", 0.7226, 0.7995, 0.5739], ["O", 0.6501, 0.8914, 0.9852], ["O", 0.8075, 0.4549, 0.6451], ["O", 0.8241, 0.5134, 0.209], ["O", 0.1239, 0.0815, 0.4663], ["O", 0.3324, 0.2226, 0.4569], ["O", 0.989, 0.8495, 0.9937], ["O", 0.9219, 0.6919, 0.4237], ["O", 0.6701, 0.1032, 0.0757], ["O", 0.6301, 0.6862, 0.8964], ["O", 0.757, 0.2313, 0.9345], ["O", 0.5481, 0.7287, 0.1064], ["O", 0.9401, 0.6539, 0.6909], ["O", 0.5666, 0.7752, 0.4042], ["Si", 0.2906, 0.1951, 0.9205], ["Si", 0.0871, 0.6286, 0.6427], ["O", 0.4356, 0.0789, 0.5913], ["O", 0.2941, 0.0274, 0.2005], ["O", 0.4739, 0.5527, 0.978], ["O", 0.8737, 0.1692, 0.1356], ["Si", 0.9083, 0.4587, 0.962], ["O", 0.9832, 0.5446, 0.0474], ["Si", 0.4807, 0.5465, 0.5137], ["Si", 0.1354, 0.3828, 0.2879], ["Si", 0.5304, 0.5931, 0.8608], ["Hf", 0.8943, 0.7816, 0.5692], ["O", 0.2779, 0.0756, 0.8479], ["O", 0.2674, 0.4356, 0.2869], ["O", 0.5536, 0.651, 0.5721], ["O", 0.9158, 0.0842, 0.5645], ["Hf", 0.0522, 0.2207, 0.0506], ["O", 0.9344, 0.4831, 0.8309], ["O", 0.4218, 0.6465, 0.7908], ["Si", 0.393, 0.0988, 0.1334], ["Si", 0.7223, 0.461, 0.125], ["O", 0.195, 0.6353, 0.7315]]}, "run_times": ["r²SCAN and HSE06 on the channel's crystal in our DFT code (8 atoms): 40 s on 16 vCPUs (AMD EPYC).", "melt, quench and vibrations of the glass with PET-MAD, 6 runs (105 atoms): 878 to 936 s each on 4 vCPUs (Intel Xeon).", "r²SCAN relaxation of the glass in our DFT code, 6 runs (105 atoms): 92 to 231 s each on 16 vCPUs (AMD EPYC, Intel Xeon).", "levels of the glass in our DFT code, once with HSE06 and twice with dielectric-dependent PBE0, 6 runs (105 atoms): 227 to 608 s each on 16 vCPUs (AMD EPYC, Intel Xeon).", "melt and quench of the insulator on the channel with PET-MAD, 10 runs (239 atoms): 597 to 1,427 s each on 16 vCPUs (AMD EPYC, Intel Xeon).", "r²SCAN relaxation of the stack in our DFT code, 10 runs (239 atoms): 244 to 1,088 s each on 16 vCPUs (AMD EPYC, Intel Xeon)."]}